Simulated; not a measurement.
{"formula": "HfCu9In2", "space_group": "R-3m", "property": "Bader charges", "method": {"name": "r²SCAN, with Bader's analysis of the density", "program": "our DFT code", "known_error": "In our tests on over 100 crystals, our DFT code's and VASP's mean charges of an element differed by 0.01 e in the median, and by about 0.3 e at most, in perchlorates, where our DFT code's match a calculation with all the electrons."}, "notes": ["Sites are numbered by element in the order of the structure's list, and are given only where an element's atoms differ by 0.05 e or more.", "A Bader charge is not an oxidation state: in a salt it's usually smaller, and in an alloy it also counts how the atoms share the space.", "Our own script averages the atoms' charges, and gives any maximum of the density on a bond between two like atoms of a non-metal or metalloid to those atoms.", "Electrons between the atoms, as in an electride, count as an atom's unless the density has a maximum there.", "The values leave out spin–orbit coupling."], "structure": {"cell": {"a": 4.899, "c": 24.11}, "sites": [["Hf", "3a", 0, 0, 0], ["Cu", "3b", 0, 0, 0.5], ["Cu", "6c", 0, 0, 0.3337], ["Cu", "18h", 0.1654, 0.8346, 0.2506], ["In", "6c", 0, 0, 0.139]], "relaxed_in": "r²SCAN", "starting_structure": "a calculated one from the Alexandria database"}, "values": {"mean_charges_e": {"Hf": 1.71, "Cu": -0.26, "In": 0.33}, "charges_of_unlike_sites_e": {"Cu1": -0.2, "Cu2": -0.39, "Cu3": -0.23}, "mean_basin_volumes_Å3": {"Hf": 14.9, "Cu": 12.9, "In": 18.0}}, "ground_state": {"method": "r²SCAN", "program": "our DFT code", "energy_above_hull_meV_per_atom": 38, "magnetic_order": "none"}, "run_times": {"this_property": ["Our DFT code, r²SCAN single point with Bader charges (12 atoms, 500 k-points): 70 s on 4 vCPUs (Intel Xeon)."]}}